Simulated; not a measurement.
{"material": "amorphous SiO₂/largely crystalline HfO₂ with an oxide layer of 75% Lu and 25% Be", "family": "dipole layers between amorphous silica and largely crystalline hafnia", "design": {"dopant": "Lu", "codopant": "Be", "share": 25}, "added_cations_1e14_per_cm2": {"Be": 1.81, "Lu": 5.44}, "method": "Learned potentials made this structure. NEP89 quenched the two films, and PET-MAD relaxed them, and then, with every mass set to 25 u, melted the middle of the stack at 5000 K, held it at 3200 K for 4.5 ps, cooled it to 1400 K in 9 ps and then to 100 K, and relaxed it. r²SCAN at 500 eV (PAW, Γ point, dipole correction) then relaxed it for up to 12 steps, towards 0.12 eV/Å. Atoms tagged 0 stayed where the potentials put them, and those tagged 2 moved as one body. The undoped stacks' and crystalline oxides' values were calculated beforehand in the DFT code, with the same PAW files. A threshold shift is the vacuum step of a blank, which is the same stack with a layer of HfO₂, less this stack's.", "check_against_measurements": "This method missed its check: for six elements, differences between mean shifts were 0.32 V off, where 0.25 was allowed and predicting no change gives 0.44. That supports a large change's direction, and not its size. The other quantities are unchecked. No measured shift was compared for Be. No measured shift was compared for Lu.", "limits": "There is no silicon channel, gate metal or fixed charge, and the layer was put at the interface by hand. The potentials have no explicit long-range electrostatics. PET-MAD's energies favour large dipoles more than r²SCAN's do, so it probably exaggerates differences between layers. The slab's free faces can set its gap. The melt's height is fixed by an assumed volume for each oxide, which the added thickness mostly repeats.", "note": "This is one small glass. Its step scatters from glass to glass by 0.6 to 1.2 V, depending on the layer, so only the mean of many is a prediction. A state's shares are as the DFT code divides it among the atoms, and another division would give other shares.", "zero_of_the_shifts": "The blank only adds HfO₂ to HfO₂, which should shift nothing, yet its vacuum step lies 0.26 ± 0.05 V from that of the stack with no layer, for an unknown cause. So the zero of these shifts is unsure by about that much, and those from the blank were mostly more negative than the measured ones. This layer's mean shift is negative from the blank and positive from the stack with no layer, so the calculation doesn't show which way it moves a threshold.", "threshold_shift_of_all_cells_V": {"mean": -0.246, "standard_error": 0.077, "cells": 128, "mean_from_the_stack_with_no_layer": 0.019}, "r2SCAN": {"vacuum_step_hafnia_less_silica_eV": -1.881, "slab_gap_eV": 3.527, "highest_filled_state_shares": {"O": 0.94, "Si": 0.02, "Hf": 0.0, "Lu": 0.04, "Be": 0.0}, "lowest_empty_state_shares": {"O": 0.39, "Si": 0.0, "Hf": 0.61, "Lu": 0.0, "Be": 0.0}, "threshold_shift_V": 1.085, "largest_force_left_eV_per_angstrom": 0.113, "dopants": {"Be": {"effective_coordination_number": 3.35, "oxygen_bond_angstrom": 1.609, "share_of_its_oxygens_on_Si": 0.43, "share_of_its_oxygens_on_Hf": 0.71}, "Lu": {"effective_coordination_number": 4.84, "oxygen_bond_angstrom": 2.203, "share_of_its_oxygens_on_Si": 0.62, "share_of_its_oxygens_on_Hf": 0.54}}, "Si_O_Si_bridges": 37, "oxygens_on_one_Si": 23, "O_O_bonds": 0}, "structure_from_the_learned_potentials": {"cell_angstrom": [10.5, 10.5, 29.0], "elements": "O Si O O Si O O O Si O O O Si Si O O Si O O Si Si Si O O O O O O O Si Si O O Si O Si Si O Si O O O O O O O Si O O Si O Si O Si O Si O O O Si O O O Si O O Si Si O O O O O O Hf O O Hf O Hf O Hf O O Hf O O O O O O Hf O O Hf Hf O O Hf O Hf O O O O O O Hf Hf Hf O Hf O Hf Hf O Hf O O O O Hf O O O Hf Hf O O Hf O O O Hf O O Hf O O O Hf O O O O O Lu Lu O O Lu O O O Lu O O Be Lu Lu O Be O", "tags": "1110100111100111100000000110110111001101000010001111101001101001000010112221222212112121221121211111221121111122211211221122122112221211122212211111111111111111111", "positions_angstrom": [[9.339, 6.483, 11.082], [4.904, 7.015, 11.979], [6.06, 6.27, 9.289], [5.727, 4.44, 7.587], [2.032, 1.271, 11.217], [9.86, 3.636, 6.187], [4.069, 10.345, 7.926], [6.468, 7.355, 12.158], [1.306, 10.098, 13.473], [6.947, 3.953, 10.028], [2.431, 0.4, 17.949], [3.89, 1.062, 5.583], [5.192, 7.603, 6.371], [6.057, 1.317, 11.316], [0.953, 5.092, 10.516], [3.124, 5.956, 9.456], [1.548, 6.284, 9.581], [2.062, 2.992, 5.936], [9.553, 6.292, 6.345], [6.739, 4.906, 8.744], [4.602, 10.347, 6.38], [10.162, 10.208, 6.813], [0.714, 2.523, 8.123], [4.682, 3.587, 5.499], [3.867, 2.398, 7.842], [0.502, 6.307, 15.574], [2.092, 10.376, 12.068], [0.279, 1.008, 6.016], [8.951, 2.403, 9.277], [9.827, 7.838, 10.281], [3.622, 2.554, 6.222], [4.596, 7.838, 10.472], [2.384, 7.783, 18.568], [0.656, 4.956, 14.618], [6.201, 0.14, 6.548], [4.479, 6.776, 9.215], [3.405, 6.498, 18.337], [0.516, 1.399, 10.569], [4.22, 1.172, 8.868], [3.04, 1.066, 9.958], [7.399, 4.626, 5.611], [4.439, 8.884, 5.673], [8.222, 4.952, 8.058], [5.248, 6.187, 5.576], [5.557, 1.392, 9.761], [1.017, 6.368, 8.052], [5.783, 4.693, 5.994], [9.318, 7.638, 8.681], [8.659, 9.672, 14.998], [10.207, 5.205, 11.572], [2.361, 2.589, 12.053], [9.716, 9.863, 16.235], [2.217, 0.18, 14.696], [8.778, 4.847, 6.511], [5.216, 2.152, 12.438], [7.301, 9.563, 7.05], [8.658, 9.953, 6.272], [7.066, 1.204, 16.211], [0.977, 7.697, 10.237], [10.303, 7.266, 7.436], [7.631, 1.868, 11.389], [10.142, 0.188, 8.367], [4.367, 7.405, 7.741], [8.233, 3.102, 10.525], [7.586, 9.566, 8.653], [0.325, 8.695, 6.782], [10.347, 1.604, 9.134], [0.586, 2.57, 6.508], [9.249, 3.91, 11.467], [6.732, 8.081, 6.648], [6.421, 10.295, 11.734], [4.076, 7.491, 13.279], [8.848, 9.412, 21.487], [5.349, 6.69, 21.686], [1.849, 8.164, 23.072], [7.174, 0.034, 19.842], [3.59, 1.768, 23.496], [0.095, 0.327, 21.966], [5.342, 4.16, 21.489], [0.095, 5.576, 21.972], [7.912, 1.883, 14.016], [5.351, 8.163, 23.076], [3.594, 5.376, 19.686], [10.456, 8.103, 19.103], [7.096, 0.326, 21.973], [7.015, 5.245, 19.824], [7.094, 1.765, 23.501], [4.858, 7.316, 18.727], [0.099, 9.459, 23.439], [1.846, 6.689, 21.684], [5.822, 9.938, 17.696], [8.84, 4.025, 19.263], [1.845, 1.44, 21.68], [5.098, 1.801, 18.409], [8.843, 2.912, 23.077], [1.77, 9.528, 19.342], [3.715, 10.332, 19.862], [4.517, 5.452, 11.734], [6.996, 1.342, 18.22], [10.17, 3.783, 15.174], [1.843, 2.912, 23.073], [7.102, 9.459, 23.449], [1.984, 5.442, 17.881], [7.126, 2.784, 19.64], [3.598, 7.02, 23.496], [0.931, 8.562, 13.836], [0.255, 5.328, 13.086], [5.223, 3.633, 19.463], [8.972, 2.287, 15.635], [3.582, 4.224, 16.276], [0.095, 1.765, 23.497], [3.596, 5.576, 21.971], [8.848, 6.69, 21.685], [2.15, 1.341, 16.254], [1.705, 3.849, 19.292], [8.845, 1.443, 21.683], [0.234, 6.535, 17.903], [0.148, 5.422, 19.742], [3.601, 9.462, 23.447], [0.1, 7.017, 23.5], [0.0, 2.909, 19.335], [8.904, 9.261, 19.459], [5.354, 9.41, 21.491], [5.346, 1.439, 21.687], [5.251, 4.468, 17.651], [8.85, 8.163, 23.073], [7.096, 5.575, 21.974], [8.411, 2.868, 17.498], [8.93, 5.654, 17.832], [3.596, 0.326, 21.97], [7.086, 4.208, 23.45], [1.852, 9.411, 21.486], [3.813, 6.356, 16.66], [5.343, 2.914, 23.075], [10.416, 0.866, 16.186], [0.075, 0.022, 19.843], [5.553, 9.045, 19.415], [8.837, 4.162, 21.492], [7.1, 7.016, 23.501], [1.843, 4.161, 21.49], [6.802, 9.497, 15.977], [0.088, 4.208, 23.446], [3.592, 4.211, 23.447], [7.328, 8.015, 19.219], [2.224, 4.486, 14.647], [3.891, 2.242, 15.627], [3.748, 3.905, 12.836], [8.563, 0.147, 12.801], [2.082, 3.097, 17.264], [3.325, 2.65, 19.699], [6.895, 8.675, 10.465], [5.655, 10.059, 14.593], [10.461, 0.504, 13.36], [9.031, 9.021, 11.056], [5.011, 6.722, 14.91], [0.194, 8.598, 16.442], [6.61, 7.499, 16.109], [0.637, 7.82, 15.092], [5.693, 1.625, 14.544], [6.752, 6.286, 17.992], [8.66, 9.976, 17.523], [3.686, 1.244, 18.958], [4.862, 4.591, 14.704]]}, "structure_after_r2SCAN": {"cell_angstrom": [10.5, 10.5, 29.0], "elements": "O Si O O Si O O O Si O O O Si Si O O Si O O Si Si Si O O O O O O O Si Si O O Si O Si Si O Si O O O O O O O Si O O Si O Si O Si O Si O O O Si O O O Si O O Si Si O O O O O O Hf O O Hf O Hf O Hf O O Hf O O O O O O Hf O O Hf Hf O O Hf O Hf O O O O O O Hf Hf Hf O Hf O Hf Hf O Hf O O O O Hf O O O Hf Hf O O Hf O O O Hf O O Hf O O O Hf O O O O O Lu Lu O O Lu O O O Lu O O Be Lu Lu O Be O", "tags": "1110100111100111100000000110110111001101000010001111101001101001000010112221222212112121221121211111221121111122211211221122122112221211122212211111111111111111111", "positions_angstrom": [[9.346, 6.434, 11.059], [4.767, 6.949, 11.925], [6.08, 6.29, 9.289], [5.727, 4.44, 7.587], [2.032, 1.222, 11.198], [9.86, 3.636, 6.187], [4.069, 10.345, 7.926], [6.326, 7.262, 12.262], [1.483, 9.928, 13.334], [6.931, 3.942, 10.023], [2.776, 0.193, 17.696], [3.89, 1.062, 5.583], [5.192, 7.603, 6.371], [6.15, 1.209, 11.22], [0.938, 5.015, 10.422], [3.137, 5.927, 9.404], [1.569, 6.234, 9.554], [2.062, 2.992, 5.936], [9.553, 6.292, 6.345], [6.739, 4.906, 8.744], [4.602, 10.347, 6.38], [10.162, 10.208, 6.813], [0.714, 2.523, 8.123], [4.682, 3.587, 5.499], [3.867, 2.398, 7.842], [0.719, 6.176, 15.433], [2.186, 10.257, 11.901], [0.279, 1.008, 6.016], [8.967, 2.437, 9.207], [9.872, 7.776, 10.262], [3.622, 2.554, 6.222], [4.57, 7.84, 10.462], [2.686, 7.536, 18.375], [0.843, 4.83, 14.47], [6.201, 0.14, 6.548], [4.479, 6.776, 9.215], [3.738, 6.286, 18.122], [0.475, 1.35, 10.592], [4.22, 1.172, 8.868], [3.021, 1.134, 9.922], [7.399, 4.626, 5.611], [4.439, 8.884, 5.673], [8.222, 4.952, 8.058], [5.248, 6.187, 5.576], [5.593, 1.318, 9.702], [1.017, 6.368, 8.052], [5.783, 4.693, 5.994], [9.318, 7.638, 8.681], [8.949, 9.563, 14.798], [10.23, 5.144, 11.509], [2.362, 2.484, 12.103], [10.015, 9.751, 16.032], [2.473, -0.11, 14.54], [8.778, 4.847, 6.511], [5.307, 2.033, 12.334], [7.301, 9.563, 7.05], [8.658, 9.953, 6.272], [7.314, 0.975, 15.966], [1.009, 7.631, 10.251], [10.303, 7.266, 7.436], [7.699, 1.789, 11.254], [10.142, 0.188, 8.367], [4.367, 7.405, 7.741], [8.236, 3.094, 10.465], [7.586, 9.566, 8.653], [0.325, 8.695, 6.782], [10.347, 1.604, 9.134], [0.586, 2.57, 6.508], [9.241, 3.873, 11.441], [6.732, 8.081, 6.648], [6.524, 10.209, 11.685], [3.896, 7.347, 13.211], [9.182, 9.154, 21.238], [5.683, 6.432, 21.438], [2.183, 7.906, 22.823], [7.497, -0.21, 19.615], [3.924, 1.51, 23.247], [0.429, 0.069, 21.717], [5.676, 3.902, 21.241], [0.429, 5.318, 21.724], [8.097, 1.759, 13.8], [5.685, 7.905, 22.828], [3.898, 5.142, 19.452], [10.764, 7.87, 18.855], [7.43, 0.068, 21.724], [7.334, 4.994, 19.58], [7.428, 1.507, 23.252], [5.184, 7.077, 18.546], [0.433, 9.201, 23.19], [2.18, 6.431, 21.435], [6.144, 9.699, 17.481], [9.146, 3.773, 19.011], [2.179, 1.182, 21.431], [5.419, 1.561, 18.153], [9.177, 2.654, 22.828], [2.096, 9.309, 19.083], [4.041, 10.094, 19.613], [4.475, 5.392, 11.567], [7.316, 1.095, 17.98], [10.382, 3.64, 15.013], [2.177, 2.653, 22.824], [7.436, 9.201, 23.2], [2.344, 5.212, 17.602], [7.452, 2.525, 19.409], [3.932, 6.762, 23.247], [0.995, 8.413, 13.614], [0.351, 5.264, 12.986], [5.551, 3.379, 19.215], [9.217, 2.103, 15.387], [3.844, 4.123, 16.056], [0.429, 1.507, 23.248], [3.93, 5.318, 21.722], [9.182, 6.432, 21.436], [2.433, 1.155, 16.026], [2.038, 3.599, 19.037], [9.179, 1.184, 21.435], [0.56, 6.285, 17.7], [0.517, 5.183, 19.497], [3.935, 9.204, 23.199], [0.434, 6.759, 23.252], [0.317, 2.679, 19.088], [9.222, 9.023, 19.216], [5.688, 9.152, 21.242], [5.68, 1.18, 21.438], [5.542, 4.25, 17.423], [9.184, 7.905, 22.825], [7.43, 5.317, 21.726], [8.679, 2.652, 17.25], [9.251, 5.412, 17.621], [3.93, 0.068, 21.721], [7.42, 3.95, 23.202], [2.186, 9.153, 21.238], [4.168, 6.215, 16.462], [5.677, 2.656, 22.827], [10.71, 0.749, 16.023], [0.407, -0.218, 19.597], [5.889, 8.802, 19.186], [9.171, 3.904, 21.244], [7.434, 6.758, 23.253], [2.177, 3.902, 21.241], [7.129, 9.242, 15.786], [0.422, 3.95, 23.198], [3.926, 3.953, 23.199], [7.662, 7.773, 18.948], [2.404, 4.364, 14.479], [4.127, 2.111, 15.311], [3.883, 3.781, 12.738], [8.846, 0.123, 12.571], [2.398, 2.884, 17.049], [3.652, 2.402, 19.46], [6.936, 8.541, 10.447], [5.838, 9.7, 14.491], [10.701, 0.458, 13.315], [9.082, 8.963, 11.028], [5.281, 6.696, 14.622], [0.505, 8.506, 16.244], [6.968, 7.258, 15.885], [0.839, 7.685, 14.914], [5.884, 1.286, 14.346], [7.06, 6.035, 17.729], [8.952, 9.835, 17.321], [4.007, 1.005, 18.694], [5.048, 4.563, 14.478]]}, "run_times": ["melt and quench of 2 cells with the learned potential PET-MAD, 64 runs (163 atoms): 2,660 to 5,688 s each on 4 vCPUs (AMD EPYC, Intel Xeon).", "r²SCAN relaxation, 128 runs (163 atoms): 134 to 571 s each on 16 vCPUs (AMD EPYC, Intel Xeon).", "HSE06 single point, 4 runs (163 atoms): 427 to 854 s each on 16 vCPUs (AMD EPYC, Intel Xeon)."]}